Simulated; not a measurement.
{"formula": "C10H16Ga2", "space_group": "P2_1/c", "property": "refractive index and optical absorption", "method": {"name": "r²SCAN+rVV10 by independent particles, moved to HSE06's gap, without excitons, local fields, phonons or spin–orbit coupling", "program": "dft", "known_error": "In our tests on three crystals of molecules or rare-gas atoms the refractive index was 6 to 9% too high, partly because their relaxed cells are denser than the measured ones."}, "notes": ["Local fields, which are strong in a molecule or a molecular ion, would lower the index most along its bonds, and can halve the birefringence.", "The onsets rest on HSE06's gap, which is too narrow in such crystals, and leave out excitons, which lower a real edge and so take back much of that error, or reverse it. In our two tests, that gap lay 0.3 and 0.4 eV above the measured edge of absorption.", "The remaining notes are on the crystal's structure and ground state.", "In a crystal of molecules, the gap in r²SCAN+rVV10 was typically 35 to 45% narrower than by G₀W₀ in our tests."], "structure": {"cell": {"a": 5.606, "b": 14.624, "c": 7.464, "beta": 124.2}, "sites": [["Ga", "4e", 0.0536, 0.1364, 0.0996], ["C", "4e", 0.0433, 0.7355, 0.6108], ["C", "4e", 0.2181, 0.0241, 0.8411], ["C", "4e", 0.2657, 0.5557, 0.4616], ["C", "4e", 0.4331, 0.1185, 0.3681], ["C", "4e", 0.4474, 0.0782, 0.8793], ["H", "4e", -0.0013, 0.0435, 0.7123], ["H", "4e", 0.0604, 0.2003, 0.4706], ["H", "4e", 0.0344, 0.215, 0.7898], ["H", "4e", 0.2752, 0.7471, 0.717], ["H", "4e", 0.4184, 0.0738, 0.4788], ["H", "4e", 0.4015, 0.1395, 0.7826], ["H", "4e", 0.4176, 0.5879, 0.1648], ["H", "4e", 0.4768, 0.6838, 0.0511]], "relaxed_in": "r²SCAN+rVV10", "starting_structure": "a measured one from the Crystallography Open Database"}, "values": {"refractive_index_at_long_wavelengths": 1.79, "electronic_permittivity": 3.19, "refractive_index_at_589_nm": 1.83, "refractive_index_at_589_nm_by_polarisation": {"at 4° from c": 1.75, "along b": 1.83, "nearly perpendicular to the bc plane": 1.9}, "birefringence_at_long_wavelengths": 0.133, "birefringence_at_589_nm": 0.151, "abbe_number": 26, "onset_of_direct_absorption_at_1_per_μm_eV": 4.68, "onset_above_band_gap_eV": 0.24, "onset_of_direct_absorption_at_10_per_μm_eV": 4.94, "direct_absorption_at_589_nm_per_μm": 0, "efficiency_of_an_ideal_solar_cell_0.5_μm_thick_by_direct_absorption_percent": 0.0}, "ground_state": {"method": "r²SCAN+rVV10", "program": "dft", "energy_above_hull_meV_per_atom": 149, "magnetic_order": "none"}, "notes_on_the_results": {"notes": ["Every transition is moved up by 0.91 eV, which makes the least direct gap 4.50 eV, as in HSE06. The band gap in HSE06 is 4.43 eV, and without phonons nothing is absorbed between the two.", "The transition across r²SCAN+rVV10's least direct gap, at Γ, is weak: its Kane energy 2|p|²/m is 0.03 eV, as a mean over polarisations. That is summed over the 2 transitions within about 0.03 eV of the lowest. The first transition at that point whose mean Kane energy is 1 eV or more lies 0.60 eV higher.", "Some polarisation reaches 1 per μm at 4.66 eV, and at 4.83 eV all of them do, a spread of 0.17 eV. The first polarisation lies along b and the last at 23° from c, 90° apart.", "Up to 12 eV, the mean ε₂, smoothed by 0.1 eV, has peaks of 3.8 at 5.2 eV and 3.4 at 5.8 eV.", "The remaining notes are on the crystal's structure and ground state.", "Its volume ends 8% smaller than in the measured structure from which it began. The calculation leaves out thermal and zero-point expansion."]}, "run_times": {"this_property": ["HSE06 single point with band energies (56 atoms, 12 k-points, bands at 7 k-points): 25 s on 16 vCPUs (AMD EPYC).", "r²SCAN+rVV10 single point with independent-particle optics (56 atoms, 40 k-points, 210 bands, k·p interpolation between the k-points): 40 s on 16 vCPUs (AMD EPYC).", "r²SCAN+rVV10 single point with independent-particle optics (56 atoms, 40 k-points, 1 k-point for the optics, 82 empty bands): 23 s on 16 vCPUs (AMD EPYC).", "Together these used 23 vCPU-minutes."]}}